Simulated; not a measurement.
{"formula": "C16H12CdN6O4", "space_group": "C2/c", "property": "refractive index and optical absorption", "method": {"name": "r²SCAN+rVV10 by independent particles, moved to HSE06's gap, without excitons, local fields, phonons or spin–orbit coupling", "program": "dft", "known_error": "In our tests on 54 crystals with direct gaps over 1.2 eV, it missed the refractive index measured below the gap by 3% on average, while Abbe numbers were about a quarter too high, and absorption near the edge was often only half the measured."}, "notes": ["Local fields would lower the index and the absorption most for light polarised perpendicular to its chains.", "The onsets share the error of HSE06's gap. In our tests on 150 semiconductors to which it gave 1 to 4 eV, HSE06 missed the measured gap by 0.3 eV on average, and was up to about 1 eV too narrow in ionic ones.", "Coordinates of k are in the reciprocal axes of the conventional cell.", "The remaining notes are on the crystal's structure and ground state.", "The gap in r²SCAN+rVV10 is typically 20 to 30% too narrow, by our tests."], "structure": {"cell": {"a": 24.046, "b": 9.487, "c": 6.908, "beta": 102.77}, "sites": [["Cd", "4e", 0, 0.0771, 0.25], ["C", "8f", 0.0493, 0.3313, 0.971], ["C", "8f", 0.0923, 0.3131, 0.1614], ["C", "8f", 0.0969, 0.1285, 0.6268], ["C", "8f", 0.1138, 0.2173, 0.4773], ["C", "8f", 0.1458, 0.3788, 0.1948], ["C", "8f", 0.1664, 0.2854, 0.5231], ["C", "8f", 0.183, 0.3659, 0.3764], ["C", "8f", 0.2015, 0.2738, 0.7229], ["O", "8f", 0.0471, 0.0696, 0.5832], ["O", "8f", 0.2464, 0.3425, 0.7814], ["N", "8f", 0.0773, 0.2329, 0.3003], ["N", "8f", 0.1308, 0.1113, 0.802], ["N", "8f", 0.1812, 0.1833, 0.842], ["H", "8f", 0.0392, 0.2295, 0.898], ["H", "8f", 0.0096, 0.3732, 0.9999], ["H", "8f", 0.065, 0.402, 0.8706], ["H", "8f", 0.1573, 0.4389, 0.0767], ["H", "8f", 0.2055, 0.1694, 0.9838], ["H", "8f", 0.224, 0.4189, 0.4076]], "relaxed_in": "r²SCAN+rVV10", "starting_structure": "a measured one from the Crystallography Open Database"}, "values": {"refractive_index_at_long_wavelengths": 1.84, "electronic_permittivity": 3.4, "refractive_index_at_589_nm": 1.92, "refractive_index_at_589_nm_by_polarisation": {"along b": 1.74, "at 34° from a": 1.86, "at 47° from c": 2.15}, "birefringence_at_long_wavelengths": 0.331, "birefringence_at_589_nm": 0.401, "abbe_number": 11, "onset_of_direct_absorption_at_1_per_μm_eV": 3.15, "onset_above_band_gap_eV": 0.0, "onset_of_direct_absorption_at_10_per_μm_eV": 3.18, "direct_absorption_at_589_nm_per_μm": 0, "efficiency_of_an_ideal_solar_cell_0.5_μm_thick_by_direct_absorption_percent": 3.1}, "ground_state": {"method": "r²SCAN+rVV10", "program": "dft", "energy_above_hull_meV_per_atom": 205, "magnetic_order": "none"}, "notes_on_the_results": {"notes": ["Every transition is moved up by 0.85 eV, which makes the least direct gap 3.15 eV, as in HSE06. That is also its band gap, to within 0.02 eV.", "The transition across r²SCAN+rVV10's least direct gap, at the zone-boundary point k = (1, 0, 0), is weak: its Kane energy 2|p|²/m is 0.17 eV, as a mean over polarisations. Several states lie at each end, and the Kane energy is summed over those at one end. The first transition at that point whose mean Kane energy is 1 eV or more lies 1.87 eV higher. But absorption is strong just above that gap, so the transition across the least direct gap doesn't describe the edge.", "The polarisations' onsets lie close together: their spread, from where one reaches 1 per μm to where all do, is 0.04 eV.", "Up to 10 eV, the mean ε₂, smoothed by 0.1 eV, has 5 peaks, of which the lowest in energy and the most prominent are 2.0 at 3.3 eV, 2.0 at 3.8 eV, 3.7 at 5.2 eV and 4.7 at 6.1 eV.", "Sunlight (AM1.5G) offers 1.2 mA/cm² above the band gap of 3.14 eV, of which a film 500 nm thick on a mirror, with no reflection at its front, absorbs 1.2. With only the radiative loss of a perfect absorber with that gap, a film's efficiency would be 3.1%."]}, "run_times": {"this_property": ["HSE06 single point with band energies (78 atoms, 15 k-points, bands at 8 k-points): 51 s on 32 vCPUs (AMD EPYC).", "r²SCAN+rVV10 single point with independent-particle optics (78 atoms, 24 k-points, 12-point k-mesh for the optics, 337 bands, k·p interpolation between the k-points): 56 s on 16 vCPUs (AMD EPYC).", "r²SCAN+rVV10 single point with independent-particle optics (78 atoms, 24 k-points, 1 k-point for the optics, 101 empty bands): 43 s on 16 vCPUs (AMD EPYC).", "Together these used 54 vCPU-minutes."]}}